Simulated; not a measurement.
{"formula": "LaSc4Au5", "space_group": "P4/mmm", "property": "orbital make-up of the electronic states", "method": {"name": "r²SCAN, with Löwdin's projections of the states", "program": "our DFT code", "known_error": "In our tests on 61 crystals, our DFT code and VASP agreed within 0.05 eV on a centre and 1 point on a share nine times in ten, but another choice of orbitals often changes a share by 10 to 60% of itself, and typically moves a centre by 0.1 eV, or by 0.3 for an early metal's d and 0.7 for a metal's p."}, "notes": ["Our DFT code projects the states on free atoms' orbitals, made orthogonal by Löwdin's method, and our own script averages over energy, so counts and shares are approximate.", "A shell's centre is the mean energy of the middle 80% of its filled states, over all its element's atoms, and its marks are the means around their 10% and 90% points. Its count includes its share of the bonds, so a formally empty shell has one too.", "Energies are from the Fermi level, and states are counted down to −12 eV, or −17 for La 5d and Sc 3d. A shell may have gaps between its marks, so its centre is a mean and needn't be a level. Weight in a distant band can pull a mark far out, and the centre too.", "Densities of states are of both spins, and are converged to about 5%, except beside narrow peaks and in dips. Those at the Fermi level are averaged over about 0.1 eV, so beside a steep edge they take in its tail.", "The rest of the states lies in shells that aren't named, such as most elements' outer s, or in no orbital, as between the atoms. Most metals' empty p shells aren't projected on, so their neighbours' counts and shares take in part of that weight.", "The d shells of La and Sc are wide enough to take in part of the neighbours' states, so their weight in the filled states and at the Fermi level can be too high.", "The f shell of La is empty in the free atom, so its count is mixed in from other states, and its weight in the filled states and at the Fermi level depends much on the projection.", "These states are calculated without spin–orbit coupling, which would split Au 5d."], "values": {"filled_shells": {"La 5d": {"electrons_per_atom": 2.4, "centre_eV": -2.05, "lower_mark_eV": -5.6, "upper_mark_eV": -0.2}, "La 4f": {"electrons_per_atom": 0.2, "centre_eV": -1.76, "lower_mark_eV": -5.2, "upper_mark_eV": -0.1}, "Sc 3d": {"electrons_per_atom": 1.8, "centre_eV": -2.48, "lower_mark_eV": -5.8, "upper_mark_eV": -0.3}, "Au 5d": {"electrons_per_atom": 9.6, "centre_eV": -5.14, "lower_mark_eV": -5.9, "upper_mark_eV": -4.1}}, "states_at_the_fermi_level_per_eV_per_atom": 0.6, "mean_states_per_eV_per_atom_in_ranges_from_the_fermi_level": {"−1.5 to 0 eV": 0.58, "−0.3 to 0 eV": 0.63, "0 to 0.3 eV": 0.69, "0 to 1.5 eV": 1.11}, "shares_at_the_fermi_level_percent": {"Sc 3d": 46, "La 5d": 19, "Au 5d": 7, "La 4f": 2, "the rest": 27}, "states_at_the_fermi_level_per_eV_per_atom_of_its_element": {"La 5d": 1.13, "La 4f": 0.12, "Sc 3d": 0.68, "Au 5d": 0.081}}, "structure": {"cell": {"a": 3.421, "c": 17.595}, "sites": [["La", "1a", 0, 0, 0], ["Sc", "2g", 0, 0, 0.2144], ["Sc", "2g", 0, 0, 0.4049], ["Au", "1d", 0.5, 0.5, 0.5], ["Au", "2h", 0.5, 0.5, 0.1278], ["Au", "2h", 0.5, 0.5, 0.3087]], "relaxed_in": "r²SCAN", "starting_structure": "a calculated one from the Alexandria database"}, "ground_state": {"method": "r²SCAN", "program": "our DFT code", "energy_above_hull_meV_per_atom": 23, "magnetic_order": "none"}, "notes_on_the_results": {"notes": ["Within 1.5 eV of the Fermi level the density of states, per eV and atom and averaged over about 0.1 eV, is highest (1.52) at +1.45 eV. Within 1.5 eV of the Fermi level it is lowest (0.30) at the lower end of that range."]}, "run_times": {"this_property": ["Our DFT code, r²SCAN single point with density of states (10 atoms, 300 k-points, 1,444-point k-mesh for the density of states): 30 s on 16 vCPUs (AMD EPYC)."]}}